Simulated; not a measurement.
{"formula": "AlRuIrO6", "space_group": "P-31c", "property": "relaxed structure and formation energy", "method": {"name": "r²SCAN", "program": "our DFT code", "known_error": "On oxides and halides in our tests, it missed measured formation enthalpies by 0.07 eV per atom and volumes by 1% on average. Its competing phases and elements may have used any of our builds. Put on one zero, their energies agreed within 0.13 meV per atom in nine of ten, but about one magnetic run in fifty ended in another state."}, "notes": ["A learned potential took the relaxation's first steps, and DFT finished it. No distortion of lower symmetry was looked for, except any that an order of spins or orbitals brings, so the crystal may be unstable against one.", "The values with spin–orbit coupling rest on a further run, with no atom moved and the spins started along c. All the others leave it out. In our tests on six compounds, our DFT code and VASP differed by 0.01 eV per atom on average in the coupling's effect on the formation energy.", "The hull is built from a list of measured and predicted phases of these elements, in the same method. Most of those were relaxed by a learned potential and then loosely by DFT, which in a few left the potential's cell as it was.", "In our tests the cohesive energies of 22 transition metals missed by 0.4 eV per atom on average, and a compound carries its elements' errors in proportion.", "The states at the Fermi level are averaged over about 0.1 eV.", "The formation energy is relative to fcc Al, hcp Ru, fcc Ir and O₂ molecules.", "Our list of phases has no other structure of this formula, so none was compared.", "Without a U, r²SCAN can turn an insulating oxide or halide with moments into a metal.", "The magnetic orders were compared without spin–orbit coupling, which is strong on Ru, and can change which is lowest.", "r²SCAN can give a metal moments that are too large, or that the real one lacks, and can choose the wrong order."], "structure": {"cell": {"a": 4.919, "c": 8.394}, "sites": [["Al", "2c", "1/3", "2/3", 0.25], ["Ru", "2b", 0, 0, 0], ["Ir", "2d", "2/3", "1/3", 0.25], ["O", "12i", 0.0138, 0.3434, 0.1278]], "relaxed_in": "r²SCAN", "before_relaxation": {"source": "a calculated one from the Alexandria database", "space_group": "P-31c", "cell": {"a": 4.974, "c": 8.47}, "sites": [["Al", "2c", "1/3", "2/3", 0.25], ["Ru", "2b", 0, 0, 0], ["Ir", "2d", "2/3", "1/3", 0.25], ["O", "12i", 0.0147, 0.3437, 0.1283]]}}, "values": {"formation_energy_eV_per_atom": -1.57, "energy_above_hull_meV_per_atom": 82, "cohesive_energy_eV_per_atom": 5.35, "band_gap_eV": 0.0, "states_at_fermi_level_per_eV_per_atom": 0.41, "unenhanced_sommerfeld_coefficient_mJ_per_K2_per_mol_of_atoms": 0.96, "density_g_per_cm3": 7.86, "volume_Å3_per_atom": 9.77, "magnetic_order": "ferromagnetic", "kind_of_order_is_decided_in_this_method": true, "net_moment_μB_per_formula_unit": 1.93, "formation_energy_with_spin_orbit_eV_per_atom": -1.585, "band_gap_with_spin_orbit_eV": 0.0, "states_at_fermi_level_with_spin_orbit_per_eV_per_atom": 0.43, "dimensions_of_bonding": 3, "is_polar": false, "nearest_neighbours_Å": {"Al–O": 1.88, "Ir–O": 1.97, "Ru–O": 1.97}, "neighbours": {"Al": "6 O at 1.88 Å [AlO₆ octahedron, angles 86 to 93°]", "Ru": "6 O at 1.97 Å [RuO₆ octahedron, angles 87 to 93°]", "Ir": "6 O at 1.97 Å [IrO₆ octahedron, angles 83 to 95°]", "O": "1 Al at 1.88 Å, 1 Ir at 1.97 Å and 1 Ru at 1.97 Å"}, "shortest_distances_of_other_pairs_Å": {"Al–Ir": 2.84, "Al–Ru": 3.53, "Ru–Ir": 3.53}, "lowest_mixture_of_other_formulas": [{"formula": "AlIrO4", "space_group": "I4_1md", "share_of_atoms": 0.333, "formation_energy_eV_per_atom": -1.879, "structure_is_from": "Alexandria"}, {"formula": "AlRuO4", "space_group": "I4_1md", "share_of_atoms": 0.333, "formation_energy_eV_per_atom": -1.991, "structure_is_from": "our own calculations"}, {"formula": "RuIrO4", "space_group": "I4_1md", "share_of_atoms": 0.333, "formation_energy_eV_per_atom": -1.084, "structure_is_from": "OQMD"}], "energy_above_that_mixture_meV_per_atom": 82}, "notes_on_the_results": {"notes": ["Through its 6 O, Al shares edges with 3 Ir, and corners with 6 Ru. Through its 6 O, Ru shares corners with 6 Al and 6 Ir. Through its 6 O, Ir shares edges with 3 Al, and corners with 6 Ru."]}, "run_times": {"relaxation_and_ground_state": ["The learned potential PET-MAD, first guess at the structure, which DFT may not use (18 atoms): 14 s on 4 vCPUs (AMD EPYC).", "Our DFT code, r²SCAN single point, 8 runs (18 atoms): from 10 s (144 k-points, light settings) to 28 s (144 k-points, spin-polarised, light settings) on 4 vCPUs, summing to 2.4 min.", "Our DFT code, r²SCAN single point, 6 runs (spin-polarised): from 9 s (36 atoms, 72 k-points, light settings) to 2.2 min (36 atoms, 300 k-points) on 16 vCPUs, summing to 3.7 min.", "Our DFT code, r²SCAN relaxation, 2 runs (spin-polarised, 6 steps): 16 s (18 atoms, 320 k-points) and 93 s (36 atoms, 128 k-points) on 16 vCPUs.", "Our DFT code, r²SCAN single point, 2 runs (18 atoms, spin-polarised, light settings): 15 s (75 k-points) and 17 s (144 k-points) on 16 vCPUs (AMD EPYC).", "Our DFT code, r²SCAN single point with band energies (18 atoms, 600 k-points, bands at 151 k-points, spin-polarised): 31 s on 16 vCPUs (AMD EPYC).", "Our DFT code, r²SCAN single point with density of states (18 atoms, 144 k-points, 1,152-point k-mesh for the density of states, spin-polarised): 12 s on 16 vCPUs (AMD EPYC).", "Our DFT code, r²SCAN+SOC single point with density of states (18 atoms, 144 k-points, 1,152-point k-mesh for the density of states): 36 s on 16 vCPUs (AMD EPYC).", "Together these used 2.1 vCPU-hours."]}}